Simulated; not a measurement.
{"series": "MoO2I2* + Al* → MoO2I* + AlI* on Mo(321)", "what_changes": "the layer that covers the face", "about": "These values are gathered from the members' own records, and the series may have further members that aren't given here. A pair of members is compared in the methods that have both. The methods disagree on it if two put it in opposite orders, each by more than any stated margin, and it's otherwise too close to tell if one is within that margin. Signs are counted likewise. A percentage is null where the mean size is within the margin. Agreement between methods doesn't show that they're right.", "quantities": [{"quantity": "the top above the reactants, in eV", "methods_and_checks": ["Plane-wave PAW DFT. rev-vdW-DF2 made the structures and vibrations, from starts that learned potentials proposed, and r²SCAN+rVV10, optB88-vdW and RPBE are single points on those structures. optB88-vdW is close kin to rev-vdW-DF2, so their agreement shows little. RPBE has no dispersion, so it binds large fragments too weakly, to the slab and to each other. A star marks what is adsorbed. Energies are electronic, with no zero-point energy unless they say so. PET-MAD ran with D3 dispersion. A covered cell keeps its whole layer, and no barrier to getting through that is counted. Against 15 barriers of small molecules on Ru, Rh, Ir and NiAl, derived from measurements (three are those of functionals that match molecular beams, one of them RPBE), the mean absolute error was 0.41 eV (46% of the mean size) in rev-vdW-DF2, 0.50 (55%) in r²SCAN+rVV10, 0.35 (39%) in optB88-vdW and 0.16 (18%) in RPBE. On average rev-vdW-DF2 put the 7 from the gas 0.56 eV (77%) too low, the 5 splittings on the surface 0.29 eV (31%) too low and the 3 recombinations 0.28 eV (22%) too high. In rev-vdW-DF2, 29 differences between them of over 0.2 eV (0.87 on average) were 58% off, and 86% had the right sign. So rev-vdW-DF2 missed our pass mark (0.2 eV and 25%, with differences under 50% off and 85% right in sign). RPBE met it. Trends between faces are barely tested. No measured case had a halogen, a precursor or a large ligand, or was on Mo or a silicide. That check is of clean faces. Among spectators only two values were checked, water's binding among O on Ru and CO's barrier to burning among O on Rh (with 0.44 of a layer, against the measured 0.5), and the mean absolute error was 0.18 eV (20% of the mean size) in rev-vdW-DF2, 0.33 (37%) in r²SCAN+rVV10, 0.18 (21%) in optB88-vdW and 0.27 (30%) in RPBE. These are too few for a pass."], "members": [{"member": "none", "rev-vdW-DF2": 0.46, "r²SCAN+rVV10": 0.48, "optB88-vdW": 0.37, "RPBE": 0.26}, {"member": "Al*, 6 in the cell, or 5.4 a nm²", "note": "Its own record lists doubts.", "rev-vdW-DF2": 0.16, "r²SCAN+rVV10": 0.15, "optB88-vdW": 0.23, "RPBE": 0.14}], "agreement": {"margin": 0.05, "all methods but RPBE": {"on_each_member's_sign": {"agree": 2, "disagree": 0}, "on_each_pair's_order": {"agree": 1, "disagree": 0}}, "all methods": {"on_each_member's_sign": {"agree": 2, "disagree": 0}, "on_each_pair's_order": {"agree": 1, "disagree": 0}}, "r²SCAN+rVV10 against rev-vdW-DF2": {"on_each_member's_sign": {"agree": 2, "disagree": 0}, "on_each_pair's_order": {"agree": 1, "disagree": 0}, "mean_difference": 0.005, "mean_absolute_difference_as_percent_of_the_mean_size": 4.8, "mean_absolute_difference_in_changes_between_members_as_percent_of_their_mean_size": 10.0}, "optB88-vdW against rev-vdW-DF2": {"on_each_member's_sign": {"agree": 2, "disagree": 0}, "on_each_pair's_order": {"agree": 1, "disagree": 0}, "mean_difference": -0.01, "mean_absolute_difference_as_percent_of_the_mean_size": 25.8, "mean_absolute_difference_in_changes_between_members_as_percent_of_their_mean_size": 53.3}, "RPBE against rev-vdW-DF2": {"on_each_member's_sign": {"agree": 2, "disagree": 0}, "on_each_pair's_order": {"agree": 1, "disagree": 0}, "mean_difference": -0.11, "mean_absolute_difference_as_percent_of_the_mean_size": 35.5, "mean_absolute_difference_in_changes_between_members_as_percent_of_their_mean_size": 60.0}}}]}